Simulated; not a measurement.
{"formula": "NiAuSe2", "space_group": "P6_3/mmc", "property": "band gap", "method": {"name": "HSE06, without phonons or spin–orbit coupling", "program": "dft", "known_error": "In our tests HSE06 left no gap in two magnets that are measured to have one of about 1 eV or more."}, "notes": ["The calculation keeps the crystal's symmetry, so it could miss a gap that needs orbitals or charges to order, or atoms to pair.", "The remaining notes are on the crystal's structure and ground state.", "Without a U, r²SCAN can turn an insulating sulfide or selenide with moments into a metal, as r²SCAN did GaV₄S₈ in our tests, though most such metals had no gap in HSE06 either.", "r²SCAN can give a metal moments that are too large, or that the real one lacks, and can choose the wrong order."], "values": {"band_gap_eV": 0.0, "sizes_of_the_largest_moments_within_atomic_spheres_μB": {"Ni": 1.14}}, "structure": {"cell": {"a": 3.578, "c": 14.746}, "sites": [["Ni", "2a", 0, 0, 0], ["Au", "2c", "1/3", "2/3", 0.25], ["Se", "4f", "1/3", "2/3", 0.086]], "relaxed_in": "r²SCAN", "starting_structure": "a calculated one from the Alexandria database"}, "ground_state": {"method": "r²SCAN", "program": "dft", "energy_above_hull_meV_per_atom": 20, "band_gap_eV": 0.0, "band_gap_with_spin_orbit_eV": 0.0, "magnetic_order": "antiferromagnetic"}, "run_times": {"this_property": ["HSE06 single point with band energies, 2 runs (8 atoms, 128 k-points, bands at 5 k-points, spin-polarised): 78 to 81 s each on 16 vCPUs (AMD EPYC).", "PBEsol+U single point, 6 runs (8 atoms, 16 k-points, spin-polarised): 8 to 11 s each on 4 vCPUs (AMD EPYC), summing to 58 s.", "PBEsol+U search for the lowest filling of the orbitals (8 atoms, 16 k-points, spin-polarised, light settings): 17 s on 4 vCPUs (AMD EPYC).", "Together these used 47 vCPU-minutes."]}}